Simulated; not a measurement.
{"formula": "Sr4PdAu2", "space_group": "Cm", "property": "electric field gradients and quadrupole couplings", "method": {"name": "r²SCAN", "program": "our DFT code", "known_error": "These runs use's own PAW data, which differ from the ground state's."}, "notes": ["The gradients are for atoms at rest. Vzz is the tensor's principal value of largest size. A coupling is the size of eQVzz/h, for the isotope's tabulated quadrupole moment Q (Stone, IAEA, INDC(NDS)-0833, 2021). A site's number counts its element's sites in the structure's order.", "Spin–orbit coupling is left out, which can move the gradients at and beside Au. In our tests it moved some heavy elements' by next to nothing, and Bi's in Bi₂Se₃ by over half."], "caution": "Some of these results are doubtful; see the notes after them.", "values": {"sites": {"Sr1": {"Vzz_1e21_V_per_m2": -2.26, "asymmetry": 0.24, "isotope": "87Sr", "quadrupole_coupling_size_MHz": 16.7, "highest_NQR_line_MHz": 2.77}, "Sr2": {"Vzz_1e21_V_per_m2": -2.22, "asymmetry": 0.04, "isotope": "87Sr", "quadrupole_coupling_size_MHz": 16.4, "highest_NQR_line_MHz": 2.73}, "Sr3": {"Vzz_1e21_V_per_m2": 1.75, "asymmetry": 0.88, "isotope": "87Sr", "quadrupole_coupling_size_MHz": 12.9, "highest_NQR_line_MHz": 2.01}, "Sr4": {"Vzz_1e21_V_per_m2": -2.59, "asymmetry": 0.54, "isotope": "87Sr", "quadrupole_coupling_size_MHz": 19.1, "highest_NQR_line_MHz": 3.11}, "Sr5": {"Vzz_1e21_V_per_m2": 2.62, "asymmetry": 0.11, "isotope": "87Sr", "quadrupole_coupling_size_MHz": 19.3, "highest_NQR_line_MHz": 3.22}, "Sr6": {"Vzz_1e21_V_per_m2": 6.06, "asymmetry": 0.18, "isotope": "87Sr", "quadrupole_coupling_size_MHz": 44.7, "highest_NQR_line_MHz": 7.43}, "Pd1": {"Vzz_1e21_V_per_m2": -2.22, "asymmetry": 0.38, "isotope": "105Pd", "quadrupole_coupling_size_MHz": 35.3, "highest_NQR_line_MHz": 10.3}, "Pd2": {"Vzz_1e21_V_per_m2": 4.85, "asymmetry": 0.64, "isotope": "105Pd", "quadrupole_coupling_size_MHz": 77.4, "highest_NQR_line_MHz": 21.7}, "Au1": {"Vzz_1e21_V_per_m2": 7.54, "asymmetry": 0.76, "Vzz_axis": "at 88° to its shortest bond (to Au)", "isotope": "197Au", "quadrupole_coupling_size_MHz": 99.8, "highest_NQR_line_MHz": 54.4}, "Au2": {"Vzz_1e21_V_per_m2": -8.01, "asymmetry": 0.72, "Vzz_axis": "towards a neighbouring Sr", "isotope": "197Au", "quadrupole_coupling_size_MHz": 106, "highest_NQR_line_MHz": 57.4}, "Au3": {"Vzz_1e21_V_per_m2": 12.2, "asymmetry": 0.8, "Vzz_axis": "along c", "isotope": "197Au", "quadrupole_coupling_size_MHz": 161, "highest_NQR_line_MHz": 88.8}}}, "structure": {"cell": {"a": 12.304, "b": 9.455, "c": 8.303, "beta": 109.11}, "sites": [["Sr", "2a", 0, 0, 0], ["Sr", "2a", 0.0074, 0, 0.5096], ["Sr", "2a", 0.4963, 0, 0.0036], ["Sr", "2a", 0.5051, 0, 0.504], ["Sr", "4b", 0.2266, 0.2447, 0.8677], ["Sr", "4b", 0.2419, 0.2419, 0.3663], ["Pd", "2a", 0.2791, 0, 0.1406], ["Pd", "2a", 0.2931, 0, 0.6474], ["Au", "2a", 0.7841, 0, 0.6401], ["Au", "2a", 0.7844, 0, 0.1462], ["Au", "4b", 0.4445, 0.2473, 0.7248]], "relaxed_in": "r²SCAN", "starting_structure": "a calculated one from the Alexandria database"}, "ground_state": {"method": "r²SCAN", "program": "our DFT code", "energy_above_hull_meV_per_atom": 27, "magnetic_order": "none"}, "notes_on_the_results": {"notes": ["At Au1, a coarser mesh of k-points changes the gradient by 8%.", "By Löwdin's projections in our DFT code, Au1's d orbitals hold 9.71 electrons, and dxy + dx²−y² − (dxz + dyz)/2 − dz² is −0.01, with z along the axis of Vzz; Au2's d orbitals hold 9.71 electrons, and dxy + dx²−y² − (dxz + dyz)/2 − dz² is 0.00, with z along the axis of Vzz; Au3's d orbitals hold 9.69 electrons, and dxy + dx²−y² − (dxz + dyz)/2 − dz² is 0.00, with z along the axis of Vzz. These counts move charge from anions to cations, so they compare only between sites with like neighbours, and to about 0.03 electron. A positive imbalance makes Vzz more positive, but uneven p orbitals, which aren't counted, often outweigh it.", "The gradient at Pd1 and Pd2 is what is left of large parts that cancel. In our repeats of gradients over 0.3 × 10²¹ V/m² that passed our other checks, our DFT code's and VASP's sizes differed by over a quarter at 3 of 36 sites of Pd.", "The gradient at Au1, Au2 and Au3 is less sure than the known error says. Those of linear gold(I) were 11 to 38% too small, and those of square-planar gold(III) up to 1.9 mm/s off, most of all where the measured one is near zero.", "At Sr1, Sr2, Sr3, Sr4, Sr5, Sr6, Pd1 and Pd2, a coarser mesh of k-points may change the gradient by up to a quarter, or by 0.04 × 10²¹ V/m² where it is small.", "Where the asymmetry is near 1, Vzz's sign and axis say little."]}, "run_times": {"this_property": ["Our DFT code, r²SCAN single point with electric field gradients (14 atoms, 448 k-points): 65 s on 16 vCPUs (Intel Xeon).", "Our DFT code, r²SCAN single point with electric field gradients on a coarser k-mesh as a check (14 atoms, 243 k-points): 2.1 min on 4 vCPUs (Intel Xeon).", "Our DFT code, r²SCAN single point (14 atoms, 243 k-points): 1.8 min on 16 vCPUs (Intel Xeon).", "Together these used 54 vCPU-minutes."]}}